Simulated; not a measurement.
{"formula": "Ni2RhSb", "space_group": "P4/mmm", "property": "Bader charges", "method": {"name": "r²SCAN, with Bader's analysis of the density", "program": "our DFT code", "known_error": "In our tests on over 100 crystals, our DFT code's and VASP's mean charges of an element differed by 0.01 e in the median, and by about 0.3 e at most, in perchlorates, where our DFT code's match a calculation with all the electrons."}, "notes": ["A Bader charge is not an oxidation state: in a salt it's usually smaller, and in an alloy it also counts how the atoms share the space.", "Our own script averages the atoms' charges, and gives any maximum of the density on a bond between two like atoms of a non-metal or metalloid to those atoms.", "Electrons between the atoms, as in an electride, count as an atom's unless the density has a maximum there.", "The values leave out spin–orbit coupling."], "structure": {"cell": {"a": 3.792, "c": 3.75}, "sites": [["Ni", "2e", 0, 0.5, 0.5], ["Rh", "1a", 0, 0, 0], ["Sb", "1c", 0.5, 0.5, 0]], "relaxed_in": "r²SCAN", "starting_structure": "a calculated one from the Alexandria database"}, "values": {"mean_charges_e": {"Ni": -0.01, "Rh": -0.48, "Sb": 0.49}, "mean_basin_volumes_Å3": {"Ni": 11.2, "Rh": 15.5, "Sb": 15.9}}, "ground_state": {"method": "r²SCAN", "program": "our DFT code", "energy_above_hull_meV_per_atom": 91, "magnetic_order": "none"}, "run_times": {"this_property": ["Our DFT code, r²SCAN single point with Bader charges (4 atoms, 3,920 k-points): 25 s on 4 vCPUs (AMD EPYC)."]}}